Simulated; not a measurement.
{"material": "amorphous Si₆₁Al₃₉ oxynitride with 42% N", "nominal_atomic_percent": {"Al": 15.65, "N": 25.14, "O": 34.72, "Si": 24.48}, "how_its_cells_were_made": "The learned potential PET-MAD-S 1.6 cooled 6 melts of about 100 atoms (starting temperature 3900 to 4200 K) at 85 to 93 K/ps, with its pressure corrected to DFT's, to 45% of their starting temperature, and then to 300 K in a few ps. VASP, in r²SCAN+rVV10 without spin, then relaxed each glass's atoms and volume at 0 K. Springs kept the hot anions from pairing. So fast a quench leaves more disorder than a real glass has, and the composition may really crystallise or unmix.", "cell": "Number 1 of 6. One cell's values scatter about the glass's.", "atoms_in_the_cell": {"Al": 16, "N": 26, "O": 35, "Si": 25}, "structure": {"method": "A learned potential's quench, last relaxed in r²SCAN+rVV10 by our DFT code.", "cubic_cell_side_angstrom": 10.578, "positions_angstrom": {"Al": [[1.59, 5.79, 6.88], [7.49, 10.08, 3.59], [0.24, 1.94, 7.75], [7.59, 5.12, 4.16], [5.32, 0.16, 2.34], [5.78, 3.42, 5.78], [2.73, 1.81, 8.96], [8.26, 2.02, 9.49], [9.87, 0.02, 4.5], [1.06, 8.13, 5.22], [10.15, 7.2, 7.6], [7.6, 0.18, 6.93], [1.78, 5.2, 1.49], [5.88, 2.63, 1.1], [4.77, 4.9, 2.79], [8.68, 1.73, 2.39]], "N": [[2.28, 7.97, 3.98], [10.41, 10.08, 0.07], [1.08, 9.17, 1.93], [1.82, 1.1, 7.45], [2.96, 4.71, 2.8], [0.07, 8.7, 8.41], [5.75, 4.41, 1.31], [9.0, 6.26, 3.96], [8.98, 8.05, 1.7], [7.43, 8.48, 4.47], [0.59, 6.4, 2.22], [8.37, 0.75, 5.33], [4.5, 1.2, 8.63], [6.28, 6.13, 3.07], [2.2, 8.52, 9.94], [8.5, 5.27, 1.41], [9.85, 2.49, 3.74], [3.49, 10.33, 5.2], [9.69, 3.0, 6.69], [6.68, 7.21, 0.36], [0.09, 5.37, 8.16], [2.14, 5.53, 10.25], [8.83, 3.77, 9.33], [0.95, 0.6, 4.76], [9.15, 10.53, 2.75], [7.45, 3.51, 4.93]], "O": [[1.23, 3.12, 8.79], [8.86, 2.46, 0.79], [5.87, 0.11, 4.08], [5.77, 10.18, 6.79], [10.03, 8.78, 4.75], [0.25, 4.23, 0.44], [4.77, 8.05, 4.52], [1.52, 9.23, 6.47], [4.67, 4.16, 4.52], [0.39, 6.76, 6.03], [3.93, 9.69, 2.57], [6.64, 9.52, 1.95], [6.47, 2.38, 10.03], [5.6, 3.62, 7.58], [1.69, 1.87, 2.29], [8.36, 9.62, 7.9], [2.02, 2.95, 4.63], [4.36, 6.83, 9.71], [5.04, 1.88, 5.78], [2.25, 7.08, 7.79], [3.38, 9.42, 7.9], [2.63, 5.07, 5.78], [4.43, 1.58, 1.64], [6.5, 6.25, 5.55], [8.07, 9.59, 10.3], [8.03, 5.1, 7.25], [3.0, 2.78, 10.52], [5.55, 9.2, 9.33], [6.43, 7.05, 8.16], [8.6, 7.37, 6.56], [2.42, 0.45, 0.16], [9.63, 1.03, 8.81], [6.86, 1.58, 2.19], [7.21, 1.58, 7.97], [2.96, 7.15, 1.45]], "Si": [[5.01, 0.37, 5.46], [5.74, 7.59, 9.54], [0.99, 4.59, 9.51], [9.3, 4.26, 7.79], [8.83, 2.52, 5.23], [2.95, 4.26, 4.43], [4.74, 10.14, 8.26], [9.49, 6.49, 2.3], [7.57, 8.61, 0.89], [7.27, 6.46, 6.98], [6.78, 5.75, 1.37], [2.83, 1.73, 1.13], [6.17, 7.38, 4.28], [5.79, 2.29, 8.48], [1.88, 8.63, 8.19], [8.83, 7.67, 4.87], [9.99, 9.49, 1.62], [2.88, 7.03, 10.35], [1.7, 7.68, 2.42], [0.98, 2.02, 3.81], [9.19, 4.04, 0.38], [1.46, 9.67, 0.33], [3.56, 9.05, 4.01], [2.02, 0.19, 6.05], [9.47, 9.81, 9.15]]}}, "density": {"method": "The volume that VASP's r²SCAN+rVV10 gave after the learned potential's quench.", "known_error": "It was 4% from the measured density (root mean square) in 45 oxide glasses and dense films.", "g_per_cm3": 2.89}, "thermal_conductivity": {"method": "Calculated by the harmonic theory of Allen and Feldman, in r²SCAN+rVV10 without spin, by our plane-wave PAW DFT code. That relaxed the cell's atoms again at its volume, to 0.003 eV/Å, and found its force constants by perturbation theory, at 500 eV and Γ. They were interpolated to 4×4×4 wavevectors, with the long-ranged forces of the Born charges. A mode's diffusivity sums its couplings to the others by the heat flux, and we gave that sum's delta function a Gaussian's standard deviation of 1.6 meV, which is four spacings of the lower half of the modes. The modes have Bose–Einstein statistics, and the structure is frozen at every temperature. Anharmonicity, the long free paths of sound waves, any electrons' heat and a film's interfaces are left out.", "known_error": "It usually reads low, and it failed its check on films. For about 55 bulk oxide glasses at room temperature, it gave a median 0.8 of the measured value, and 0.65 to 1.1 for eight in ten. About a quarter of those were measured as diffusivities, which we multiplied by our own heat capacities. For 19 oxide and nitride films the median was 0.8 too, but that range was 0.5 to 1.6, and it predicted the changes between one laboratory's films no better than assuming none. In–Zn and In–Ga–Zn oxides read 0.45 to 0.75, and no oxide of Hf or Zr could be checked. Other temperatures are nearly unchecked, and the cold values can be much lower still, as Si₃N₄'s was at 100 K.", "at_300_k_w_per_m_k": 1.3, "along_x_y_and_z_at_300_k_w_per_m_k": [1.45, 1.15, 1.28], "by_temperature_w_per_m_k": {"100 K": 0.494, "150 K": 0.786, "200 K": 1.01, "250 K": 1.17, "300 K": 1.3, "400 K": 1.46, "500 K": 1.56, "600 K": 1.62}}, "dielectric_response": {"method": "Perturbation theory in r²SCAN+rVV10 by our DFT code, on a shifted 2×2×2 mesh, with the ions' part from the harmonic modes at Γ. One soft mode can dominate that part in a cell.", "known_error": "These weren't themselves checked against measurements. In 356 oxide cells both constants were a median 2% above those of a method in VASP, whose static constant erred by about 25% against measured oxides. That one was 1.6 to 1.8 times too high for five of nine films with much La or Zr, and only 0.4 to 0.6 of the four highest measured constants, those of Nb₂O₅, SrTa₂O₆, LaLuO₃ and a bismuth borate.", "electronic_dielectric_constant": 3.18, "static_dielectric_constant": 7.65, "mean_born_charges_e": {"Al": 2.75, "N": -2.23, "O": -1.93, "Si": 3.25}}, "run_times": ["r²SCAN+rVV10 relaxation, perturbation theory with a field and Allen–Feldman sums in our DFT code (102 atoms): 324 s on 16 vCPUs (AMD EPYC)."]}